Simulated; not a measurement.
{"formula": "CuZnW2O8", "space_group": "P1", "property": "altermagnetism and spin splitting", "method": {"name": "r²SCAN+U (U = 3 eV on Cu and 3 eV on W)", "program": "dft", "known_error": "Its classing of a given order agreed with a second analysis for all 137 antiferromagnets in our tests, so it is as sure as the calculated order and structure."}, "notes": ["The values leave out spin–orbit coupling.", "The remaining notes are on the crystal's structure and ground state.", "In our tests on ten oxides and oxychlorides of divalent Cu, the gap in r²SCAN with a U missed measured ones by 0.4 eV on average, and was from 1.0 too narrow to 0.4 too wide.", "r²SCAN+U can choose the wrong magnetic order, or give one to a crystal that really has none."], "structure": {"cell": {"a": 4.691, "b": 4.892, "c": 5.8, "alpha": 88.88, "beta": 85.51, "gamma": 88.18}, "sites": [["Cu", "1a", 0, 0, 0], ["Zn", "1a", 0.9915, 0.486, 0.6513], ["W", "1a", 0.4924, 0.5074, 0.1587], ["W", "1a", 0.5102, 0, 0.5165], ["O", "1a", 0.2386, 0.1494, 0.7234], ["O", "1a", 0.2485, 0.6681, 0.9746], ["O", "1a", 0.2879, 0.688, 0.4491], ["O", "1a", 0.2894, 0.2007, 0.2479], ["O", "1a", 0.7209, 0.3126, 0.4417], ["O", "1a", 0.72, 0.8218, 0.2222], ["O", "1a", 0.7499, 0.8319, 0.6974], ["O", "1a", 0.7651, 0.3418, 0.9642]], "relaxed_in": "r²SCAN+U (U = 3 eV on Cu and 3 eV on W)", "starting_structure": "a calculated one from the Materials Project"}, "values": {"is_altermagnet": false, "largest_spin_moment_within_a_sphere_μB": 0.74}, "ground_state": {"method": "r²SCAN+U", "program": "dft", "energy_above_hull_meV_per_atom": 5, "magnetic_order": "antiferromagnetic"}, "notes_on_the_results": {"notes": ["In the calculated order, spins are parallel out to 4.69 Å, and opposed in all of the Cu–Cu pairs at 4.89 Å and in all at 5.80 Å. The real crystal's pattern can be another.", "It isn't an altermagnet, since a translation takes one spin's atoms to the other's, which makes the two spins' bands the same at every k-point. None of the orders that were searched is one."]}}